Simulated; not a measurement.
{"formula": "CrTiAsO6", "space_group": "P-31c", "property": "phonon spectrum", "method": {"name": "harmonic phonons by finite displacements in r²SCAN+U", "program": "The DFT code for the forces and phonopy 4.13 for the interpolation, with our own scripts for the force constants and sums", "known_error": "In our tests of r²SCAN on magnetic insulators, mostly with a U, the highest optical frequency at Γ, without any longitudinal shift, was typically 1% from the measured one and at worst 35% (17 crystals), and the entropy, which lacks the spins' part, up to 22% too low (4)."}, "notes": ["The force constants are from frozen waves at 6 distinct wavevectors, on a superlattice that is at least 9 Å across.", "Its magnetic state has less symmetry than its space group, as has any distortion that comes with it, which can split modes, and where it makes two kinds of one named point, the softer is listed.", "The LO–TO splitting is from Born charges and ε∞ found by perturbation theory with PBEsol+U, on the crystal as relaxed in PBEsol+U, with a U of 2.8 eV on Cr, so the longitudinal modes and the highest frequency are less sure than the rest.", "On a superlattice under 10 Å across the displacements may be off by 5% or more, since it has few of the long waves on which they rest.", "The sums over the modes are given whether or not the crystal survives to each temperature, and leave out anharmonicity, thermal expansion and the spins' part.", "An instability between the calculated wavevectors could be missed, as could a weak one to a uniform strain.", "The Debye temperature is that of a Debye spectrum with the same mean frequency, and can lie far from the usual one, which rests on the sound waves.", "The dispersion's lines are in the reciprocal axes of the conventional cell, and run from Γ up to the wave that doubles the primitive cell. A point with * is interpolated, which is least sure for the lowest branches, and can make a real mode imaginary. At ζ = 0 the longitudinal modes have their shift for that direction. On a superlattice under 10 Å across, a low mode with * can be off by half or more, as one was in our test of HfVGe. The moments make some equivalent directions unlike. Each line is only one of those, and its indices don't say which.", "The remaining notes are on the crystal's structure and ground state.", "In our tests on oxides, the gap in r²SCAN with a U missed measured ones by 0.5 eV on average, and was about as often too wide as too narrow.", "r²SCAN+U can choose the wrong magnetic order, or give one to a crystal that really has none."], "structure": {"cell": {"a": 4.88, "c": 8.569}, "sites": [["Cr", "2b", 0, 0, 0], ["Ti", "2c", "1/3", "2/3", 0.25], ["As", "2d", "2/3", "1/3", 0.25], ["O", "12i", 0.0183, 0.3558, 0.6316]], "relaxed_in": "r²SCAN+U (U = 1 eV on Cr and 1.4 eV on Ti)", "starting_structure": "a calculated one from the Alexandria database"}, "values": {"has_imaginary_modes": false, "highest_frequency_cm-1": 761, "optical_frequencies_at_gamma_cm-1": [124, 132, 155, 155, 216, 227, 227, 283, 283, 283, 302, 302, 312, 329, 329, 338, 354, 354, 362, 362, 377, 413, 413, 422, 422, 437, 477, 489, 489, 508, 508, 519, 519, 526, 542, 556, 557, 567, 567, 569, 570, 578, 661, 661, 663, 663, 665, 685, 711, 715, 758], "frequencies_at_zone_boundary_cm-1": {"A": [95, 95, 95, 95, 131, 131, 141, 141, 270, 270, 270, 270, 306, 306, 306, 306, 327, 327, 356, 356, 361, 361, 361, 361, 417, 417, 417, 417, 462, 462, 494, 494, 494, 494, 543, 543, 543, 543, 558, 558, 568, 568, 568, 568, 662, 662, 662, 662, 677, 677, 713, 713, 757, 757], "M": [122, 136, 142, 162, 179, 182, 207, 208, 218, 243, 252, 276, 283, 287, 289, 304, 309, 313, 334, 356, 361, 370, 376, 382, 389, 391, 412, 437, 458, 462, 475, 483, 512, 518, 525, 551, 554, 555, 562, 570, 581, 585, 598, 606, 609, 615, 616, 642, 694, 705, 723, 727, 738, 746], "L": [137, 137, 150, 150, 169, 169, 224, 224, 236, 236, 247, 247, 275, 275, 297, 297, 319, 319, 342, 342, 371, 371, 376, 376, 400, 400, 418, 418, 465, 465, 474, 474, 518, 518, 538, 538, 559, 559, 568, 568, 581, 581, 582, 582, 615, 615, 640, 640, 700, 700, 730, 730, 734, 734]}, "dispersion_cm-1": {"(ζ, 0, 0)": {"ζ = 0": [0, 0, 0, 124, 132, 155, 155, 216, 227, 231, 283, 283, 284, 301, 302, 312, 329, 329, 338, 354, 362, 362, 377, 413, 413, 417, 422, 422, 437, 477, 489, 505, 508, 508, 519, 526, 542, 556, 557, 567, 567, 569, 569, 578, 658, 661, 663, 663, 665, 685, 711, 715, 746, 758], "ζ = 1/4*": [90, 97, 135, 138, 165, 169, 177, 182, 238, 252, 253, 267, 276, 289, 292, 304, 317, 328, 332, 353, 378, 380, 380, 398, 405, 407, 417, 430, 459, 464, 465, 490, 510, 512, 527, 536, 544, 548, 562, 569, 571, 575, 578, 593, 622, 646, 647, 654, 692, 694, 717, 724, 741, 749], "ζ = 1/2": [122, 136, 142, 162, 179, 182, 207, 208, 218, 243, 252, 276, 283, 287, 289, 304, 309, 313, 334, 356, 361, 370, 376, 382, 389, 391, 412, 437, 458, 462, 475, 483, 512, 518, 525, 551, 554, 555, 562, 570, 581, 585, 598, 606, 609, 615, 616, 642, 694, 705, 723, 727, 738, 746]}, "(ζ, ζ, 0)": {"ζ = 0": [0, 0, 0, 124, 132, 155, 155, 216, 227, 231, 283, 283, 284, 301, 302, 312, 329, 329, 338, 354, 362, 362, 377, 413, 413, 417, 422, 422, 437, 477, 489, 505, 508, 508, 519, 526, 542, 556, 557, 567, 567, 569, 569, 578, 658, 661, 663, 663, 665, 685, 711, 715, 746, 758], "ζ = 1/3*": [148, 152, 152, 157, 174, 174, 207, 207, 233, 255, 260, 260, 280, 280, 281, 307, 307, 312, 343, 343, 365, 365, 380, 380, 398, 406, 425, 425, 448, 455, 477, 480, 527, 527, 532, 542, 543, 548, 548, 550, 584, 593, 593, 613, 613, 613, 626, 626, 703, 703, 727, 734, 734, 742], "ζ = 1/2": [122, 136, 142, 162, 179, 182, 207, 208, 218, 243, 252, 276, 283, 287, 289, 304, 309, 313, 334, 356, 361, 370, 376, 382, 389, 391, 412, 437, 458, 462, 475, 483, 512, 518, 525, 551, 554, 555, 562, 570, 581, 585, 598, 606, 609, 615, 616, 642, 694, 705, 723, 727, 738, 746]}, "(0, 0, ζ)": {"ζ = 0": [0, 0, 0, 124, 144, 155, 155, 216, 227, 227, 283, 283, 301, 302, 304, 312, 329, 329, 354, 354, 362, 362, 366, 377, 413, 413, 422, 422, 437, 477, 489, 489, 508, 508, 519, 519, 542, 556, 557, 567, 567, 569, 570, 577, 661, 661, 663, 663, 665, 685, 711, 715, 732, 758], "ζ = 1/4*": [49, 49, 72, 127, 135, 135, 142, 191, 243, 244, 284, 285, 298, 298, 312, 321, 321, 323, 357, 358, 362, 362, 363, 366, 414, 414, 421, 421, 446, 473, 490, 490, 501, 501, 529, 529, 547, 554, 554, 566, 566, 570, 570, 571, 661, 661, 663, 663, 669, 683, 712, 714, 742, 761], "ζ = 1/2": [95, 95, 95, 95, 131, 131, 141, 141, 270, 270, 270, 270, 306, 306, 306, 306, 327, 327, 356, 356, 361, 361, 361, 361, 417, 417, 417, 417, 462, 462, 494, 494, 494, 494, 543, 543, 543, 543, 558, 558, 568, 568, 568, 568, 662, 662, 662, 662, 677, 677, 713, 713, 757, 757]}}, "density_of_states": {"bin_width_cm-1": 40, "percent_of_modes": [0, 0, 1, 7, 4, 5, 7, 8, 6, 8, 7, 6, 4, 9, 10, 5, 3, 5, 6, 0]}, "mean_frequency_cm-1": 431, "mean_frequency_by_element_cm-1": {"Cr": 279, "Ti": 316, "As": 301, "O": 497}, "debye_temperature_of_the_mean_frequency_K": 827, "widest_gap_cm-1": 0, "zero_point_energy_meV_per_atom": 80.2, "vibrational_free_energy_meV_per_atom": {"50 K": 80, "100 K": 80, "200 K": 74, "298 K": 63, "600 K": -4, "1000 K": -147}, "vibrational_entropy_J_per_K_mol_atoms": {"50 K": 0.3, "100 K": 2.1, "200 K": 7.9, "298 K": 13.9, "600 K": 28.1, "1000 K": 40.1}, "isochoric_heat_capacity_J_per_K_mol_atoms": {"50 K": 1.1, "100 K": 4.7, "200 K": 12.5, "298 K": 17.4, "600 K": 22.6, "1000 K": 24.0}, "isochoric_specific_heat_at_298_K_J_per_g_K": 0.577, "mean_on_site_force_constant_N_per_m": {"Cr": 268, "Ti": 365, "As": 527, "O": 256}, "rms_displacement_along_one_axis_at_298_K_Å": {"Cr": 0.054, "Ti": 0.063, "As": 0.053, "O": 0.064}, "rms_displacement_along_one_axis_at_0_K_Å": {"Cr": 0.036, "Ti": 0.039, "As": 0.032, "O": 0.05}, "rms_displacement_by_axis_at_298_K_Å": {"Cr": {"c": 0.054, "perpendicular to c": 0.055}, "Ti": {"c": 0.077, "perpendicular to c": 0.055}, "As": {"c": 0.058, "perpendicular to c": 0.05}, "O": {"c": 0.066, "perpendicular to c": 0.063}}}, "ground_state": {"method": "r²SCAN+U", "program": "dft", "energy_above_hull_meV_per_atom": 84, "magnetic_order": "antiferromagnetic"}, "notes_on_the_results": {"notes": ["The optical frequencies at Γ are without the shift of the longitudinal modes, which takes none above the highest.", "The zone's boundary is listed only where a wave doubles the cell. The softest mode there has 33% of its kinetic energy on O, 30% on As, 20% on Ti and 17% on Cr, and moves the atoms mostly perpendicular to c.", "The spectrum has no gap wider than 6 cm⁻¹.", "The forces are those of its calculated antiferromagnetic order at 0 K."]}, "run_times": {"this_property": ["r²SCAN+U single point, 134 runs (spin-polarised): from 26 s (36 atoms, 64 k-points) to 3.7 min (72 atoms, 32 k-points) on 16 vCPUs, summing to 4.0 h.", "PBEsol+U single point (36 atoms, 24 k-points, spin-polarised): 17 s on 4 vCPUs (AMD EPYC).", "PBEsol+U single point (36 atoms, 108 k-points, spin-polarised): 39 s on 16 vCPUs (Intel Xeon).", "PBEsol+U relaxation (36 atoms, 24 k-points, spin-polarised, 5 steps): 18 s on 16 vCPUs (Intel Xeon).", "PBEsol+U single point with band energies, 3 runs (36 atoms, 108 k-points, spin-polarised): from 31 s (bands at 66 k-points) to 47 s (bands at 74 k-points) on 16 vCPUs, summing to 2.1 min.", "PBEsol+U DFPT permittivity and Born charges with their ground state (36 atoms, 54 k-points, further k-points of its own for the field's response, spin-polarised): 4.6 min on 16 vCPUs (Intel Xeon).", "phonopy, phonon spectrum and thermal properties from given force constants (18 atoms): 11 s on 4 vCPUs (AMD EPYC).", "phonopy, phonon density of states from given force constants (18 atoms): 6 s on 4 vCPUs (AMD EPYC).", "phonopy, phonon dispersion from given force constants (18 atoms): 2 s on 4 vCPUs (AMD EPYC).", "Together these used 66 vCPU-hours."]}}